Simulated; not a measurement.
{"formula": "Cs2ZnBr4", "space_group": "Pnma", "property": "lattice thermal conductivity", "of": {"temperature_K": 300}, "method": {"name": "the phonons' Boltzmann equation with three-phonon, four-phonon and isotope scattering, and wave-like tunnelling between branches, on forces from r²SCAN+rVV10", "program": "The DFT code, phono3py 4.13 and FourPhonon 1.3, with our own scripts for the force constants", "known_error": "In our tests near 300 K, some in PBEsol, crystals that were too anharmonic for this method or had imaginary modes came out at 0.3 to 4 times the measured value."}, "notes": ["An element's sites are numbered in the order in which the structure lists them.", "Wavevectors q are in the reciprocal axes of the conventional cell.", "The remaining notes are on the crystal's structure and ground state.", "The gap of a halide in r²SCAN+rVV10 is typically 25 to 35% too narrow, by our tests."], "caution": "Some of these results are doubtful; see the notes after them.", "structure": {"cell": {"a": 10.167, "b": 7.628, "c": 13.268}, "sites": [["Cs", "4c", 0.0264, 0.25, 0.1657], ["Cs", "4c", 0.3623, 0.25, 0.8971], ["Zn", "4c", 0.2609, 0.25, 0.5789], ["Br", "4c", 0.1889, 0.25, 0.4065], ["Br", "4c", 0.4953, 0.25, 0.6062], ["Br", "8d", 0.1681, -0.0067, 0.6543]], "relaxed_in": "r²SCAN+rVV10", "starting_structure": "a measured one from the Crystallography Open Database"}, "values": {"conductivity_W_per_m_K": null}, "ground_state": {"method": "r²SCAN+rVV10", "program": "dft", "energy_above_hull_meV_per_atom": 0, "magnetic_order": "none"}, "notes_on_the_results": {"notes": ["The conductivity isn't settled, since in displacements as large as thermal motion's at 300 K the cubic forces are 30.3% of the harmonic ones, and we trust force constants of the lattice at rest only up to 30%. The fitted force constants give no imaginary phonon.", "Its phonons' widths are on average 19.7% of their frequencies, counting none as over 100%, where we trust this perturbation theory only up to 8%. Without four-phonon scattering, whose calculated rates are unsure once they are so high, the mean width would be 10.3%. The solution itself came to 0.18 W/(m K), as a mean over directions. That and the figures below may be far off, and count as no values. In our tests, crystals that were too anharmonic mostly came out at 0.4 to 0.9 times their measured conductivities, but CuI at 4 times. The force constants were fitted to the forces in 50 randomly displaced supercells, with Born charges found by perturbation theory with r²SCAN.", "By direction, the solution came to 0.18 W/(m K) along a, 0.19 along b and 0.16 along c.", "The heat capacity is 1.10 MJ/(m³ K). In displacements as large as classical thermal motion's, the cubic forces are 30% of the harmonic ones. The strongest bonds set that figure, which says little of a loosely held atom. Over all the modes, most of which carry little heat, the phonons' widths are on average 19.7% of their frequencies, and would be 10.3% without four-phonon scattering. Four-phonon collisions make 34% of the scattering of those that carry the heat.", "Half of the heat is carried by phonons below 18 cm⁻¹, and nine tenths below 84, in a spectrum that reaches 236 and whose widest gap runs from 110 to 179. Half is carried by free paths of over 2.1 nm, in modes that hold 0.68% of the heat capacity. Half is carried by phonons that are faster than 1.0 km/s, and half by those that live longer than 2.1 ps. These medians follow whichever modes still carry the heat, so more scattering can raise them.", "By frequency, in steps of 20 cm⁻¹ from zero, the shares of the heat are 57, 18, 8, 7, 5 and 2%, with 5% above 120. By branch, counted from the lowest at each wavevector, the first 6 carry 19, 24, 12, 1, 6 and 3%, and the other 78 together 36%.", "These are the 8 modes with the largest shares of the heat on this mesh of 175 wavevectors, each with its number of equivalent wavevectors, its frequency, speed and lifetime, and their joint share: branch 2 at q = (0, 0, 1/5), ×2, 6 cm⁻¹, 1.2 km/s, 31 ps, 5.3%; branch 1 at q = (1/5, 0, 0), ×2, 7 cm⁻¹, 1.1 km/s, 17 ps, 3.8%; branch 3 at q = (1/5, 0, 0), ×2, 16 cm⁻¹, 2.2 km/s, 4.2 ps, 3.5%; branch 2 at q = (0, 1/7, 0), ×2, 8 cm⁻¹, 1.3 km/s, 12 ps, 3.2%; branch 2 at q = (1/5, 1/7, 1/5), ×8, 14 cm⁻¹, 1.3 km/s, 3.6 ps, 2.8%; branch 3 at q = (0, 0, 1/5), ×2, 12 cm⁻¹, 2.2 km/s, 4.6 ps, 2.6%; branch 1 at q = (0, 1/7, 1/5), ×4, 10 cm⁻¹, 1.2 km/s, 6.8 ps, 2.6%; branch 3 at q = (0, 1/7, 0), ×2, 15 cm⁻¹, 2.0 km/s, 3.6 ps, 2.3%. The modes nearest Γ also stand for the longer waves that the mesh misses, so their shares, and those of the lowest frequencies, depend on the mesh. The four-phonon rates are sampled at random, so the lifetime and share of a mode that is scattered mostly that way can be far off.", "It would be 22% higher without four-phonon scattering, the same with one isotope of each element, and the same by relaxation times, which treat every collision as resisting the flow. Tunnelling between modes gives 69% of it, or 0.12 W/(m K), which is left out of the shares of the heat above. Our own correction for the longest sound waves, which phono3py's mesh samples poorly, gives 5% of the conductivity. In grains of 100 nm, whose walls scatter every phonon, it is 0.17 W/(m K), or 94% as much. That includes 0.12 W/(m K) of tunnelling, which was calculated again with the walls' scattering added to the modes' widths. Of the heat in those grains, tunnelling aside, half is carried below 19 cm⁻¹ and nine tenths below 88, and the lowest three branches carry 52%. With tunnelling, the conductivity within such a grain is 0.18 W/(m K) along a, 0.18 along b and 0.16 along c. Tunnelling isn't calculated again for the mean values without four-phonon scattering and with one isotope of each element, but is held at 0.12 W/(m K).", "By the fitted force constants, the lowest optical mode at Γ is 17 cm⁻¹, with 79% of its kinetic energy on Br (60% on Br3 and 18% on Br2) and 12% on Cs (12% on Cs1); and the lowest mode of the waves that double the cell, at q = (0, 0, 1/2), is 12 cm⁻¹, moving the atoms mostly along b, with 59% of its kinetic energy on Br (37% on Br3 and 17% on Br2), 30% on Cs (18% on Cs1 and 13% on Cs2) and 11% on Zn. Under 40 cm⁻¹ the fit can be off by tens of cm⁻¹, and can hide a weak instability. A mode can be low because its atoms are heavy, so these shares needn't show which atom is held most loosely.", "At 300 K its phonons are strongly damped. Heat then also shifts their frequencies, which is left out, and can change the value by a third or more.", "A separate calculation of its harmonic spectrum, by frozen waves, found no imaginary mode at its own wavevectors."]}, "run_times": {"this_property": ["Drawing of randomly displaced supercells: 2 s on 4 vCPUs (AMD EPYC).", "r²SCAN+rVV10 single point, 54 runs: from 9 s (84 atoms, 1 k-point) to 35 s (140 atoms, 2 k-points) on 16 vCPUs (AMD EPYC), summing to 17 min.", "r²SCAN DFPT permittivity and Born charges with their ground state (28 atoms, 12 k-points, further k-points of its own for the field's response): 59 s on 16 vCPUs (AMD EPYC).", "phono3py and FourPhonon, phonon Boltzmann transport with three-phonon scattering and randomly sampled four-phonon processes, after a fit of force constants to given forces (28 atoms, 175 three-phonon q-points): 3.9 min on 16 vCPUs (AMD EPYC).", "Together these used 5.7 vCPU-hours."]}}